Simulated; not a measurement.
{"formula": "Cu5Sn", "space_group": "F-43m", "property": "orbital make-up of the electronic states", "method": {"name": "r²SCAN, with Löwdin's projections of the states", "program": "our DFT code", "known_error": "In our tests on 61 crystals, our DFT code and VASP agreed within 0.05 eV on a centre and 1 point on a share nine times in ten, but another choice of orbitals often changes a share by 10 to 60% of itself, and typically moves a centre by 0.1 eV, or by 0.3 for an early metal's d and 0.7 for a metal's p."}, "notes": ["Our DFT code projects the states on free atoms' orbitals, made orthogonal by Löwdin's method, and our own script averages over energy, so counts and shares are approximate.", "A shell's centre is the mean energy of the middle 80% of its filled states, over all its element's atoms, and its marks are the means around their 10% and 90% points. Its count includes its share of the bonds, so a formally empty shell has one too.", "Energies are from the Fermi level, and states are counted down to −12 eV, or −17 for Sn 5s and Sn 5p. A shell may have gaps between its marks, so its centre is a mean and needn't be a level. Weight in a distant band can pull a mark far out, and the centre too.", "Densities of states are of both spins, and are converged to about 5%, except beside narrow peaks and in dips. Those at the Fermi level are averaged over about 0.1 eV, so beside a steep edge they take in its tail.", "The rest of the states lies in shells that aren't named, such as most elements' outer s, or in no orbital, as between the atoms. Most metals' empty p shells aren't projected on, so their neighbours' counts and shares take in part of that weight.", "These states are calculated without spin–orbit coupling, which would split Sn 5p.", "The remaining notes are on the crystal's structure and ground state.", "r²SCAN puts grey tin, the reference for Sn, about 0.1 eV per atom too far below white tin, the metal (against the real difference in Mehl et al., arXiv:2010.07168). So a metal's formation energy can be about 0.1 eV too high for each Sn atom, as our fit to measured intermetallics also finds, with a wide scatter. That changes its energy above the hull only where elemental Sn is a competing phase."], "values": {"filled_shells": {"Cu 3d": {"electrons_per_atom": 9.8, "centre_eV": -2.95, "lower_mark_eV": -4.4, "upper_mark_eV": -1.8}, "Sn 5s": {"electrons_per_atom": 1.6, "centre_eV": -7.58, "lower_mark_eV": -10.0, "upper_mark_eV": -1.1}, "Sn 5p": {"electrons_per_atom": 3.2, "centre_eV": -3.93, "lower_mark_eV": -6.8, "upper_mark_eV": -0.4}}, "states_at_the_fermi_level_per_eV_per_atom": 0.41, "mean_states_per_eV_per_atom_in_ranges_from_the_fermi_level": {"−1.5 to 0 eV": 0.5, "−0.3 to 0 eV": 0.48, "0 to 0.3 eV": 0.34, "0 to 1.5 eV": 0.19}, "shares_at_the_fermi_level_percent": {"Sn 5p": 33, "Cu 3d": 29, "Sn 5s": 3, "the rest": 35}, "states_at_the_fermi_level_per_eV_per_atom_of_its_element": {"Cu 3d": 0.14, "Sn 5s": 0.073, "Sn 5p": 0.81}}, "structure": {"cell": {"a": 6.846}, "sites": [["Cu", "4a", 0, 0, 0], ["Cu", "16e", 0.6255, 0.6255, 0.6255], ["Sn", "4c", 0.25, 0.25, 0.25]], "relaxed_in": "r²SCAN", "starting_structure": "a calculated one from the Open Quantum Materials Database"}, "ground_state": {"method": "r²SCAN", "program": "our DFT code", "energy_above_hull_meV_per_atom": 89, "magnetic_order": "none"}, "notes_on_the_results": {"notes": ["Within 1.5 eV of the Fermi level the density of states, per eV and atom and averaged over about 0.1 eV, is highest (1.07) at the lower end of that range. Within 1.5 eV of the Fermi level it is lowest (0.098) at +1.15 eV.", "The remaining notes are on the crystal's structure and ground state.", "Another structure of this formula, one from our own calculations in space group P-62m, lies 48 meV per atom below the crystal."]}, "run_times": {"this_property": ["Our DFT code, r²SCAN single point with density of states (6 atoms, 9×9×9 k-mesh, 17×17×17 k-mesh for the density of states): 31 s on 4 vCPUs (Intel Xeon)."]}}